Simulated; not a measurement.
{"material": "Sr₀.₅Pb₀.₅ZrO₃/BaHf₀.₇₅Sn₀.₂₅O₃ on LaScO₃(001)", "family": "junctions of perovskite oxides", "design": {"substrate": "LaScO3", "face": "001", "first": "Sr0.5Pb0.5ZrO3", "second": "BaHf0.75Sn0.25O3"}, "junction": "Sr₀.₅Pb₀.₅ZrO₃/BaHf₀.₇₅Sn₀.₂₅O₃ on LaScO₃(001)", "structure": "perovskite", "substrate": "LaScO₃", "face": "(001)", "method": {"program": "dft", "version": "0.2.0 for most permittivities and relaxations of superlattices", "settings": "PAW at 520 eV. Each layer is relaxed in r²SCAN as a strained bulk crystal. Its band edges are those of a dielectric-dependent hybrid, which is PBE0 with its share of exact exchange set once to the inverse of the layer's electronic permittivity in r²SCAN. r²SCAN adds the shifts from a finer k-mesh and from spin–orbit coupling. The potentials at the atoms of an r²SCAN superlattice line up the two layers, whose middles are held while the interfaces relax, and the barriers are the mean of its two interfaces'."}, "check_against_measurements": {"summary": "The barrier for holes was compared with five measured junctions (Schafranek et al., 2011; Treske et al., 2015; Baniecki et al., 2017; Kim et al., 2019; Hoffmann et al., 2026), which are too few for a verdict. Two of the five are photoemission values that their authors think 0.3 and 0.4 eV too small, and two more junctions were left out since laboratories disagree. Its mean error was 0.58 eV in a value, more than the measured values' mean size of 0.34 eV, and 0.43 eV in a change between two junctions, which beats predicting no change (0.73 eV) only through one of the five. Two barriers calculated as 1.1 eV were measured as 0.16 and 0.30 eV, and one calculated as −0.54 eV as 0.15 eV. HSE06, which hadn't been chosen beforehand, did better on the same five, with 0.37 eV in a value and 0.16 eV in a change. The barrier for electrons did worse than predicting no change, with a mean error of 1.2 eV on six junctions, whose values were derived from valence offsets and gaps, or from tunnelling fits that their authors call underestimates (Kim et al., 2017 and 2019; Cho et al., 2021). Alloys and the gaps are unchecked.", "properties": {"barrier for holes": {"bar": "missed, with too few cases, an error in a change of 0.43 eV, against a bar of 0.35 and 0.73 for predicting no change, and an error in a value of 0.58 eV, against a bar of 0.17", "least_change_taken_as_resolved": "0.75 eV"}}, "failed": {"barrier for electrons": "an error in a change of 0.83 eV, against a bar of 0.13 and 0.27 for predicting no change"}}, "warnings": "An alloy is one small ordered cell, the interfaces are undoped, and the atoms don't vibrate. Whether a layer could be grown, or would relax its strain, separate or take another structure, is untested. Each bulk layer keeps a centre of inversion, so a ferroelectric is calculated unpolarised. The superlattice's free planes can polarise. In five junctions with a titanate, barring their moves in the plane changed the r²SCAN line-up by up to 0.05 eV. Relaxed in the DFT code's r²SCAN, eleven alloys' lattice constants lay from 0.1% below to 0.8% above the interpolated ones, so an alloy's strains can be out by that much. Two B cations in equal amounts are in rock-salt order, whose gap may be far from a random alloy's. The layers share an AO plane at one interface and a BO₂ plane at the other, and the barriers are the mean of the two. Those planes leave no charge even where the cations' valences differ, so any electron gas is left out.", "definitions": "The barrier for electrons is the second layer's conduction edge less the first's, and that for holes is the first's valence edge less the second's. Of the four methods, the last is the result, and the only one that the check against measurements speaks of. The substrate only sets the lattice in the plane. Strain is positive under tension, against a lattice that in an alloy is interpolated linearly between calculated ones.", "barriers_from_the_first_layer_into_the_second_eV": {"r²SCAN": {"electrons": 0.578, "holes": 0.961}, "HSE06": {"electrons": 0.566, "holes": 1.27}, "dielectric-dependent hybrid": {"electrons": 0.693, "holes": 1.431}, "that hybrid with spin–orbit coupling": {"electrons": 0.763, "holes": 1.402}}, "calculated_alignment": "straddling (type I)", "layers": [{"material": "Sr₀.₅Pb₀.₅ZrO₃", "is_an_ordered_model_of_an_alloy": true, "strains_along_the_cell_vectors_in_the_plane_percent": [-1.65, -1.65], "principal_strains_in_the_plane_percent": [-1.65, -1.65], "strain_along_the_growth_percent": 1.42, "mean_bonds_A": {"Zr–O": 2.094}, "mean_B_O_B_angles_degrees": {"in the plane": 154.2, "across the plane": 159.8}, "electronic_permittivity_r2scan": 5.04, "share_of_exact_exchange": 0.198, "orbitals_of_the_edges_r2scan": {"valence": {"O 2p": 0.753, "Pb 6s": 0.239}, "conduction": {"O 2s": 0.005, "O 2p": 0.015, "Zr 4d": 0.941, "Pb 6p": 0.038}}, "gap_eV": {"r²SCAN": 3.277, "HSE06": 4.013, "dielectric-dependent hybrid": 4.327, "that hybrid with spin–orbit coupling": 4.166}, "structure_before_relaxing_A": {"symbols": ["O", "O", "O", "O", "O", "O", "O", "O", "O", "O", "O", "O", "Zr", "Zr", "Zr", "Zr", "Sr", "Pb", "Sr", "Pb"], "cell": [[5.733, 0.0, 0.0], [0.0, 5.733, 0.0], [0.0, 0.0, 8.325543]], "positions": [[1.289925, 1.576575, -0.20815], [4.156425, 1.289925, 0.20815], [1.576575, 4.443075, -0.20815], [4.443075, 4.156425, 0.20815], [0.286634, 0.0, 2.081386], [2.579866, 2.8665, 2.081386], [1.289925, 1.576575, 4.370921], [4.156425, 1.289925, 3.954622], [1.576575, 4.443075, 4.370921], [4.443075, 4.156425, 3.954622], [-0.286634, 0.0, 6.244157], [3.153134, 2.8665, 6.244157], [0.0, 0.0, 0.0], [2.8665, 2.8665, 0.0], [0.0, 0.0, 4.162771], [2.8665, 2.8665, 4.162771], [2.8665, 0.0, 2.081386], [0.0, 2.8665, 2.081386], [2.8665, 0.0, 6.244157], [0.0, 2.8665, 6.244157]]}, "structure_after_relaxing_A": {"symbols": ["O", "O", "O", "O", "O", "O", "O", "O", "O", "O", "O", "O", "Zr", "Zr", "Zr", "Zr", "Sr", "Pb", "Sr", "Pb"], "cell": [[5.733, 0.0, 0.0], [0.0, 5.733, 0.0], [0.0, 0.0, 8.359822]], "positions": [[1.195877, 1.672248, 8.032032], [4.015127, 1.151502, 0.222963], [1.717873, 4.581498, 8.136858], [4.537123, 4.060752, 0.327789], [0.359919, 0.091208, 2.089955], [2.496096, 2.908743, 2.089955], [1.195877, 1.672248, 4.5077], [4.015127, 1.151502, 3.956947], [1.717873, 4.581498, 4.402874], [4.537123, 4.060752, 3.852122], [5.373081, -0.091208, 6.269866], [3.236904, 2.824257, 6.269866], [-0.0, -0.0, -0.0], [2.8665, 2.8665, -0.0], [-0.0, -0.0, 4.179911], [2.8665, 2.8665, 4.179911], [2.894385, -0.150186, 2.089955], [0.000993, 2.762067, 2.089955], [2.838615, 0.150186, 6.269866], [-0.000993, 2.970933, 6.269866]]}}, {"material": "BaHf₀.₇₅Sn₀.₂₅O₃", "is_an_ordered_model_of_an_alloy": true, "strains_along_the_cell_vectors_in_the_plane_percent": [-2.68, -2.68], "principal_strains_in_the_plane_percent": [-2.68, -2.68], "strain_along_the_growth_percent": 1.75, "mean_bonds_A": {"Hf–O": 2.066, "Sn–O": 2.054}, "mean_B_O_B_angles_degrees": {"in the plane": 170.5, "across the plane": 180.0}, "electronic_permittivity_r2scan": 4.28, "share_of_exact_exchange": 0.233, "orbitals_of_the_edges_r2scan": {"valence": {"O 2p": 0.992}, "conduction": {"O 2p": 0.076, "Hf 5d": 0.922}}, "gap_eV": {"r²SCAN": 4.816, "HSE06": 5.849, "dielectric-dependent hybrid": 6.451, "that hybrid with spin–orbit coupling": 6.331}, "structure_before_relaxing_A": {"symbols": ["O", "O", "O", "O", "O", "O", "O", "O", "O", "O", "O", "O", "Hf", "Hf", "Hf", "Sn", "Ba", "Ba", "Ba", "Ba"], "cell": [[5.733, 0.0, 0.0], [0.0, 5.733, 0.0], [0.0, 0.0, 8.46801]], "positions": [[1.289925, 1.576575, -0.211704], [4.156425, 1.289925, 0.211704], [1.576575, 4.443075, -0.211704], [4.443075, 4.156425, 0.211704], [0.286645, 0.0, 2.117003], [2.579855, 2.8665, 2.117003], [1.289925, 1.576575, 4.445709], [4.156425, 1.289925, 4.022302], [1.576575, 4.443075, 4.445709], [4.443075, 4.156425, 4.022302], [-0.286645, 0.0, 6.351008], [3.153145, 2.8665, 6.351008], [0.0, 0.0, 0.0], [2.8665, 2.8665, 0.0], [0.0, 0.0, 4.234005], [2.8665, 2.8665, 4.234005], [2.8665, 0.0, 2.117003], [0.0, 2.8665, 2.117003], [2.8665, 0.0, 6.351008], [0.0, 2.8665, 6.351008]]}, "structure_after_relaxing_A": {"symbols": ["O", "O", "O", "O", "O", "O", "O", "O", "O", "O", "O", "O", "Hf", "Hf", "Hf", "Sn", "Ba", "Ba", "Ba", "Ba"], "cell": [[5.733, 0.0, 0.0], [0.0, 5.733, 0.0], [-2e-06, -0.000521, 8.47687]], "positions": [[1.266098, 1.599245, 8.476979], [4.133127, 1.265978, 0.000228], [1.599871, 4.4665, 8.476642], [4.4669, 4.133234, -0.000109], [-0.000152, -0.000143, 2.122045], [2.866448, 2.866471, 2.118052], [1.512075, 1.366373, 4.238391], [4.366475, 1.511902, 4.23826], [1.366523, 4.220576, 4.23861], [4.220923, 4.366106, 4.238479], [5.73315, -0.000378, 6.354825], [2.866549, 2.866008, 6.358818], [0.0, -0.0, -0.0], [2.8665, 2.8665, -0.0], [-1e-06, -0.000261, 4.238435], [2.866499, 2.866239, 4.238435], [2.866657, -8.8e-05, 2.133897], [-0.000322, 2.866569, 2.133752], [2.866341, -0.000434, 6.342973], [0.00032, 2.86591, 6.343118]]}}], "superlattice": {"thicknesses_A": {"BaHf₀.₇₅Sn₀.₂₅O₃": 23.3, "Sr₀.₅Pb₀.₅ZrO₃": 27.2}, "atoms_held": [1, 3, 6, 8, 11, 14, 17, 20, 23, 26, 29, 31, 34, 36, 39, 42, 45, 48, 51, 53, 56, 59, 63, 66, 70, 73, 76, 79, 82, 85, 89, 92, 95, 98, 102, 105, 108, 111, 115, 118], "structure_before_relaxing_A": {"symbols": ["O", "O", "O", "O", "O", "O", "O", "O", "O", "O", "O", "O", "O", "O", "O", "O", "O", "O", "O", "O", "O", "O", "O", "O", "O", "O", "O", "O", "O", "O", "O", "O", "O", "Hf", "Hf", "Hf", "Hf", "Hf", "Hf", "Hf", "Hf", "Sn", "Sn", "Sn", "Ba", "Ba", "Ba", "Ba", "Ba", "Ba", "Ba", "Ba", "Ba", "Ba", "Ba", "O", "O", "O", "O", "O", "O", "O", "O", "O", "O", "O", "O", "O", "O", "O", "O", "O", "O", "O", "O", "O", "O", "O", "O", "O", "O", "O", "O", "O", "O", "O", "O", "O", "O", "O", "O", "O", "O", "O", "Zr", "Zr", "Zr", "Zr", "Zr", "Zr", "Zr", "Zr", "Zr", "Zr", "Zr", "Zr", "Zr", "Sr", "Sr", "Sr", "Pb", "Pb", "Pb", "Sr", "Sr", "Sr", "Sr", "Pb", "Pb", "Pb"], "cell": [[5.733, 0.0, 0.0], [0.0, 5.733, 0.0], [-6e-06, -0.001433, 50.480814]], "positions": [[1.2661, 1.599766, 0.000109], [1.266098, 1.599245, 8.476979], [1.266096, 1.598724, 16.953849], [4.133125, 1.265457, 8.477098], [4.133123, 1.264936, 16.953968], [1.599868, 4.465588, 50.480586], [1.599871, 4.4665, 8.476642], [1.599869, 4.465979, 16.953512], [4.466898, 4.132713, 8.476761], [4.466896, 4.132192, 16.953631], [5.732848, 5.732857, 2.122045], [5.732846, 5.732336, 10.598915], [5.732844, 5.731815, 19.075785], [2.866448, 2.866471, 2.118052], [2.866446, 2.86595, 10.594922], [2.866444, 2.865429, 19.071792], [1.512075, 1.366373, 4.238391], [1.512073, 1.365852, 12.715261], [1.512071, 1.365331, 21.192131], [4.366475, 1.511902, 4.23826], [4.366473, 1.511381, 12.71513], [4.366471, 1.51086, 21.192], [1.366523, 4.220576, 4.23861], [1.366521, 4.220055, 12.71548], [1.366519, 4.219534, 21.19235], [4.220923, 4.366106, 4.238479], [4.220921, 4.365585, 12.715349], [4.220919, 4.365064, 21.192219], [0.00015, 5.732622, 6.354825], [0.000148, 5.732101, 14.831695], [2.866549, 2.866008, 6.358818], [2.866547, 2.865487, 14.835688], [2.866545, 2.864966, 23.312558], [0.0, 0.0, -0.0], [5.732998, 5.732479, 8.47687], [5.732996, 5.731958, 16.95374], [2.866498, 2.865979, 8.47687], [2.866496, 2.865458, 16.95374], [-1e-06, 5.732739, 4.238435], [5.732997, 5.732218, 12.715305], [5.732995, 5.731697, 21.192175], [2.866499, 2.866239, 4.238435], [2.866497, 2.865718, 12.715305], [2.866495, 2.865197, 21.192175], [2.866657, 5.732912, 2.133897], [2.866655, 5.732391, 10.610767], [2.866653, 5.73187, 19.087637], [5.732678, 2.866569, 2.133752], [5.732676, 2.866048, 10.610622], [5.732674, 2.865527, 19.087492], [2.866341, 5.732566, 6.342973], [2.866339, 5.732045, 14.819843], [0.00032, 2.86591, 6.343118], [0.000318, 2.865389, 14.819988], [0.000316, 2.864868, 23.296858], [1.195871, 1.670815, 25.073558], [1.195871, 1.670815, 33.43338], [1.195871, 1.670815, 41.793202], [4.015121, 1.150069, 25.624311], [4.015121, 1.150069, 33.984133], [4.015121, 1.150069, 42.343955], [4.015127, 1.151502, 0.222963], [1.717867, 4.580065, 25.178384], [1.717867, 4.580065, 33.538206], [1.717867, 4.580065, 41.898028], [4.537118, 4.059319, 25.729137], [4.537118, 4.059319, 34.088959], [4.537118, 4.059319, 42.448781], [4.537123, 4.060752, 0.327789], [0.359913, 0.089775, 27.491303], [0.359913, 0.089775, 35.851125], [0.359913, 0.089775, 44.210947], [2.49609, 2.90731, 27.491303], [2.49609, 2.90731, 35.851125], [2.49609, 2.90731, 44.210947], [1.195871, 1.670815, 29.909048], [1.195871, 1.670815, 38.26887], [1.195871, 1.670815, 46.628692], [4.015121, 1.150069, 29.358295], [4.015121, 1.150069, 37.718117], [4.015121, 1.150069, 46.077939], [1.717867, 4.580065, 29.804222], [1.717867, 4.580065, 38.164044], [1.717867, 4.580065, 46.523866], [4.537118, 4.059319, 29.25347], [4.537118, 4.059319, 37.613292], [4.537118, 4.059319, 45.973114], [5.373076, 5.640359, 23.311392], [5.373076, 5.640359, 31.671214], [5.373076, 5.640359, 40.031036], [5.373076, 5.640359, 48.390858], [3.236898, 2.822824, 31.671214], [3.236898, 2.822824, 40.031036], [3.236898, 2.822824, 48.390858], [5.732994, 5.731567, 25.401348], [5.732994, 5.731567, 33.76117], [5.732994, 5.731567, 42.120992], [2.866494, 2.865067, 25.401348], [2.866494, 2.865067, 33.76117], [2.866494, 2.865067, 42.120992], [2.8665, 2.8665, 0.0], [5.732994, 5.731567, 29.581259], [5.732994, 5.731567, 37.941081], [-6e-06, 5.731567, 46.300903], [2.866494, 2.865067, 29.581259], [2.866494, 2.865067, 37.941081], [2.866494, 2.865067, 46.300903], [2.89438, 5.581381, 27.491303], [2.89438, 5.581381, 35.851125], [2.89438, 5.581381, 44.210947], [0.000987, 2.760634, 27.491303], [0.000987, 2.760634, 35.851125], [0.000987, 2.760634, 44.210947], [2.83861, 0.148753, 23.311392], [2.83861, 0.148753, 31.671214], [2.83861, 0.148753, 40.031036], [2.83861, 0.148753, 48.390858], [5.732002, 2.9695, 31.671214], [5.732002, 2.9695, 40.031036], [5.732002, 2.9695, 48.390858]]}, "structure_after_relaxing_A": {"symbols": ["O", "O", "O", "O", "O", "O", "O", "O", "O", "O", "O", "O", "O", "O", "O", "O", "O", "O", "O", "O", "O", "O", "O", "O", "O", "O", "O", "O", "O", "O", "O", "O", "O", "Hf", "Hf", "Hf", "Hf", "Hf", "Hf", "Hf", "Hf", "Sn", "Sn", "Sn", "Ba", "Ba", "Ba", "Ba", "Ba", "Ba", "Ba", "Ba", "Ba", "Ba", "Ba", "O", "O", "O", "O", "O", "O", "O", "O", "O", "O", "O", "O", "O", "O", "O", "O", "O", "O", "O", "O", "O", "O", "O", "O", "O", "O", "O", "O", "O", "O", "O", "O", "O", "O", "O", "O", "O", "O", "O", "Zr", "Zr", "Zr", "Zr", "Zr", "Zr", "Zr", "Zr", "Zr", "Zr", "Zr", "Zr", "Zr", "Sr", "Sr", "Sr", "Pb", "Pb", "Pb", "Sr", "Sr", "Sr", "Sr", "Pb", "Pb", "Pb"], "cell": [[5.733, 0.0, 0.0], [0.0, 5.733, 0.0], [-6e-06, -0.001433, 50.480814]], "positions": [[1.210659, 1.658786, -0.145994], [1.266098, 1.599245, 8.476979], [1.263193, 1.602774, 16.941154], [4.133125, 1.265457, 8.477098], [4.135788, 1.269549, 16.962407], [1.684351, 4.574428, 50.349817], [1.599871, 4.4665, 8.476642], [1.601135, 4.468263, 16.938257], [4.466898, 4.132713, 8.476761], [4.464241, 4.135298, 16.964691], [5.801133, 5.752911, 2.120179], [5.732846, 5.732336, 10.598915], [5.766471, 5.728727, 19.072596], [2.790253, 2.865407, 2.133935], [2.866446, 2.86595, 10.594922], [2.828274, 2.863051, 19.070834], [1.510657, 1.362821, 4.283613], [1.512073, 1.365852, 12.715261], [1.585149, 1.293663, 21.279111], [4.359871, 1.503978, 4.223072], [4.366473, 1.511381, 12.71513], [4.425516, 1.563865, 21.118455], [1.363855, 4.218386, 4.274317], [1.366521, 4.220055, 12.71548], [1.329759, 4.179073, 21.230649], [4.225863, 4.357704, 4.215745], [4.220921, 4.365585, 12.715349], [4.153603, 4.433461, 21.17236], [-0.015179, 5.730548, 6.357914], [0.000148, 5.732101, 14.831695], [2.882085, 2.868182, 6.363114], [2.866547, 2.865487, 14.835688], [2.971801, 2.823072, 23.276018], [-0.020025, 0.019161, -0.015742], [5.732998, 5.732479, 8.47687], [5.735959, 5.733342, 16.952163], [2.866498, 2.865979, 8.47687], [2.863106, 2.866366, 16.949989], [5.738439, 5.730157, 4.241096], [5.732997, 5.732218, 12.715305], [5.729855, 5.733679, 21.19267], [2.861144, 2.863461, 4.248237], [2.866497, 2.865718, 12.715305], [2.874529, 2.863615, 21.18563], [2.869953, 5.727245, 2.14977], [2.866655, 5.732391, 10.610767], [2.86888, 5.734608, 19.087083], [5.729741, 2.853791, 2.163978], [5.732676, 2.866048, 10.610622], [5.732581, 2.871322, 19.070247], [2.867749, 5.730105, 6.346708], [2.866339, 5.732045, 14.819843], [-0.001184, 2.863529, 6.347822], [0.000318, 2.865389, 14.819988], [0.008387, 2.878337, 23.249441], [1.146613, 1.708024, 25.290347], [1.195871, 1.670815, 33.43338], [1.198235, 1.669703, 41.792879], [3.995315, 1.107656, 25.481813], [4.015121, 1.150069, 33.984133], [4.012241, 1.149256, 42.337125], [4.050315, 1.188801, 0.072274], [1.752694, 4.598448, 25.190415], [1.717867, 4.580065, 33.538206], [1.716354, 4.580553, 41.900668], [4.570603, 4.015404, 25.595232], [4.537118, 4.059319, 34.088959], [4.53751, 4.060632, 42.444139], [4.555471, 4.065454, 0.142486], [0.303074, 0.05619, 27.490719], [0.359913, 0.089775, 35.851125], [0.34266, 0.08337, 44.20747], [2.54187, 2.92403, 27.4813], [2.49609, 2.90731, 35.851125], [2.51318, 2.907547, 44.208285], [1.180813, 1.680512, 29.869898], [1.195871, 1.670815, 38.26887], [1.184181, 1.687273, 46.590492], [3.992641, 1.129455, 29.364387], [4.015121, 1.150069, 37.718117], [4.00698, 1.136232, 46.118602], [1.716986, 4.580511, 29.789485], [1.717867, 4.580065, 38.164044], [1.748004, 4.607053, 46.482297], [4.544696, 4.046029, 29.297034], [4.537118, 4.059319, 37.613292], [4.56814, 4.034445, 46.022354], [5.581587, 5.721239, 23.281691], [5.378345, 5.647645, 31.673081], [5.373076, 5.640359, 40.031036], [5.457704, 5.607753, 48.392184], [3.228264, 2.813933, 31.66998], [3.236898, 2.822824, 40.031036], [3.17442, 2.86076, 48.387187], [5.762985, 5.709632, 25.402791], [5.732994, 5.731567, 33.76117], [5.730068, 5.734897, 42.115026], [2.865351, 2.837749, 25.385258], [2.866494, 2.865067, 33.76117], [2.868863, 2.867579, 42.11625], [2.8714, 2.894705, -0.001423], [5.721745, 5.725801, 29.58869], [5.732994, 5.731567, 37.941081], [5.748272, 5.741741, 46.289624], [2.88138, 2.867937, 29.583408], [2.866494, 2.865067, 37.941081], [2.850617, 2.865086, 46.294744], [2.890967, 5.589329, 27.468], [2.89438, 5.581381, 35.851125], [2.892684, 5.59041, 44.211873], [0.066491, 2.740301, 27.469041], [0.000987, 2.760634, 35.851125], [0.005098, 2.77644, 44.222658], [2.90454, 0.020257, 23.244361], [2.836794, 0.147293, 31.666724], [2.83861, 0.148753, 40.031036], [2.849524, 0.131125, 48.395886], [5.73396, 2.966149, 31.657123], [5.732002, 2.9695, 40.031036], [5.652301, 3.017286, 48.421707]]}}, "run_times": ["r²SCAN relaxation of a strained layer in the DFT code, 4 runs (20 atoms): 58 to 114 s each on 16 vCPUs (AMD EPYC, Intel Xeon).", "r²SCAN bands and permittivity of a strained layer in the DFT code, 2 runs (20 atoms): 113 to 206 s each on 16 vCPUs (AMD EPYC, Intel Xeon).", "r²SCAN, HSE06, dielectric-dependent hybrid and spin–orbit levels of a strained layer in the DFT code, 2 runs (20 atoms): 135 to 746 s each on 16 vCPUs (AMD EPYC, Intel Xeon).", "r²SCAN relaxation of the superlattice (120 atoms): 956 s on 16 vCPUs (Intel Xeon)."]}